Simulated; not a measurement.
{"formula": "Hg3VSe2F6", "space_group": "C2/m", "property": "phonon spectrum", "method": {"name": "harmonic phonons by finite displacements in r²SCAN+U+rVV10", "program": "Our DFT code for the forces and phonopy 4.13 for the dynamical matrices, with our own scripts for the force constants, their interpolation and the sums", "known_error": "In our tests of r²SCAN, 11 of 136 crystals with a measured structure had an imaginary mode, and in 7 crystals whose lowest mode was at 20i to 73i cm⁻¹, VASP's lay within 9 cm⁻¹ of it. Those tests had phonopy's usual interpolation, and not this one, which hasn't been tested against measurement. It's least sure for the softest sound waves, which it can make too stiff or too soft, above all in layers, chains or molecules."}, "notes": ["The force constants are from frozen waves at 6 distinct wavevectors, on a superlattice that is at least 9 Å across.", "The LO–TO splitting is from Born charges and ε∞ found by perturbation theory in our DFT code with PBEsol+U, on the crystal as relaxed in PBEsol+U, with a U of 2.4 eV on V, so the longitudinal modes and the highest frequency are less sure than the rest.", "The optical frequencies at Γ are without the shift of the longitudinal modes.", "The zone's boundary is listed only where a wave doubles the cell.", "A negative frequency is an imaginary one.", "Wavevectors q are in the reciprocal axes of the conventional cell.", "The values leave out spin–orbit coupling.", "The remaining notes are on the crystal's structure and ground state.", "In our tests on five chlorides and bromides, the gap in r²SCAN with a U was up to 1.5 eV too narrow. We have tested no fluoride, whose gap may be several eV too narrow.", "r²SCAN+U+rVV10 can choose the wrong magnetic order, or give one to a crystal that really has none.", "A U can give moments to a compound with one d electron that really has none, as it does the metal SrVO₃, and VO₂, whose ions really pair.", "With a U, an order of the d orbitals can distort a crystal far more than it really does."], "caution": "Some of these results are doubtful; see the notes after them.", "structure": {"cell": {"a": 12.341, "b": 7.207, "c": 4.651, "beta": 90.42}, "sites": [["Hg", "2a", 0, 0, 0], ["Hg", "4e", 0.25, 0.25, 0], ["V", "2d", 0, 0.5, 0.5], ["Se", "4i", 0.1666, 0, 0.6997], ["F", "4i", 0.3732, 0, 0.2751], ["F", "8j", 0.0604, 0.3146, 0.2806]], "relaxed_in": "r²SCAN+U+rVV10 (U = 1 eV on V)", "starting_structure": "a calculated one, made by putting other elements into a structure from the Materials Project or the Crystallography Open Database and relaxing it with the learned potential PET-OMat"}, "values": {"has_imaginary_modes": true, "most_imaginary_frequency_cm-1": -124, "most_imaginary_at": "q = (1, 0, 0)", "highest_frequency_cm-1": 616, "optical_frequencies_at_gamma_cm-1": [-45, 28, 42, 42, 66, 73, 73, 88, 89, 94, 99, 116, 124, 179, 179, 180, 182, 184, 204, 234, 235, 242, 246, 265, 275, 295, 303, 311, 450, 497, 526, 557, 596], "highest_longitudinal_frequency_at_gamma_cm-1": 616, "frequencies_at_zone_boundary_cm-1": {"q = (1, 0, 0)": [-124, 30, 33, 34, 43, 47, 59, 72, 72, 73, 86, 88, 92, 101, 107, 115, 182, 184, 187, 192, 192, 213, 230, 235, 238, 247, 266, 272, 296, 305, 314, 446, 502, 560, 577, 596], "q = (1/2, 1/2, 0)": [-117, 29, 31, 37, 42, 46, 59, 61, 73, 73, 85, 88, 91, 108, 110, 130, 182, 184, 186, 190, 193, 213, 230, 234, 238, 246, 266, 276, 295, 307, 313, 446, 501, 535, 596, 602], "q = (0, 0, 1/2)": [-111, 20, 34, 35, 44, 49, 49, 80, 87, 89, 92, 98, 98, 113, 116, 160, 162, 180, 183, 184, 184, 208, 224, 233, 234, 248, 287, 288, 292, 307, 315, 445, 526, 557, 574, 592], "q = (1, 0, 1/2)": [-73, 23, 34, 38, 42, 51, 58, 64, 75, 81, 89, 90, 97, 105, 124, 155, 158, 174, 186, 193, 203, 207, 226, 232, 236, 239, 288, 292, 298, 304, 318, 458, 511, 544, 548, 593], "q = (1/2, 1/2, 1/2)": [13, 24, 34, 40, 43, 49, 58, 62, 76, 81, 91, 92, 96, 104, 123, 157, 159, 179, 186, 193, 204, 207, 229, 232, 233, 241, 287, 295, 307, 308, 316, 452, 514, 542, 546, 593]}, "dispersion_cm-1": {"(ζ, 0, 0)": {"ζ = 0": [-45, 0, 0, 0, 28, 42, 43, 67, 73, 73, 89, 94, 99, 116, 123, 124, 179, 179, 182, 182, 184, 204, 235, 237, 242, 246, 266, 275, 295, 303, 313, 450, 498, 557, 585, 596], "ζ = 1/2*": [-96, 19, 24, 38, 39, 43, 50, 65, 73, 75, 86, 91, 94, 109, 115, 119, 180, 181, 184, 188, 189, 209, 233, 236, 239, 248, 266, 274, 295, 304, 313, 448, 500, 559, 581, 596], "ζ = 1": [-124, 30, 33, 34, 43, 47, 59, 72, 72, 73, 86, 88, 92, 101, 107, 115, 182, 184, 187, 192, 192, 213, 230, 235, 238, 247, 266, 272, 296, 305, 314, 446, 502, 560, 577, 596]}, "(0, ζ, 0)": {"ζ = 0": [-45, 0, 0, 0, 28, 42, 43, 66, 73, 73, 88, 94, 99, 116, 124, 124, 179, 180, 180, 182, 184, 204, 234, 238, 242, 246, 265, 275, 295, 307, 311, 450, 497, 526, 596, 616], "ζ = 1/2*": [-121, 31, 35, 35, 39, 40, 55, 67, 70, 79, 86, 89, 90, 106, 110, 130, 183, 184, 187, 190, 192, 213, 230, 235, 239, 244, 266, 275, 294, 307, 313, 446, 501, 540, 595, 599], "ζ = 2/3*": [-126, 30, 33, 37, 41, 43, 49, 70, 79, 81, 82, 88, 94, 98, 108, 125, 184, 184, 190, 191, 192, 214, 230, 236, 238, 245, 266, 273, 294, 307, 314, 444, 502, 554, 584, 596], "ζ = 1": [-124, 30, 33, 34, 43, 47, 59, 72, 72, 73, 86, 88, 92, 101, 107, 115, 182, 184, 187, 192, 192, 213, 230, 235, 238, 247, 266, 272, 296, 305, 314, 446, 502, 560, 577, 596]}, "(0, 0, ζ)": {"ζ = 0": [-45, 0, 0, 0, 28, 42, 43, 73, 73, 87, 89, 92, 94, 110, 116, 124, 179, 179, 182, 182, 184, 204, 234, 235, 243, 246, 267, 275, 295, 303, 311, 450, 524, 557, 568, 596], "ζ = 1/4*": [-91, 24, 25, 28, 36, 44, 46, 76, 83, 85, 93, 97, 98, 111, 116, 150, 172, 176, 180, 183, 188, 206, 232, 234, 236, 246, 277, 279, 295, 305, 313, 447, 524, 556, 571, 594], "ζ = 1/2": [-111, 20, 34, 35, 44, 49, 49, 80, 87, 89, 92, 98, 98, 113, 116, 160, 162, 180, 183, 184, 184, 208, 224, 233, 234, 248, 287, 288, 292, 307, 315, 445, 526, 557, 574, 592]}}, "density_of_states": {"bin_width_cm-1": 40, "percent_of_modes": [9, 14, 16, 4, 13, 12, 5, 11, 0, 0, 0, 3, 2, 4, 5, 0], "percent_imaginary": 2.8}, "mean_frequency_cm-1": null, "zero_point_energy_meV_per_atom": null, "vibrational_entropy_J_per_K_mol_atoms": null, "isochoric_heat_capacity_J_per_K_mol_atoms": null}, "ground_state": {"method": "r²SCAN+U+rVV10", "program": "our DFT code", "energy_above_hull_meV_per_atom": 0, "magnetic_order": "ferromagnetic", "kind_of_order_is_decided_in_this_method": false}, "notes_on_the_results": {"notes": ["For the interpolation, each force constant, apart from the dipoles' part, which is summed by Ewald's method, is shared among its pair's periodic images, with weights that fall as the seventh power of their distance, and the shares are then adjusted to meet Born and Huang's conditions of rotational invariance and zero stress. That leaves the modes at the superlattice's own wavevectors as they were calculated.", "There are imaginary modes at 5 of the 6 wavevectors that were calculated. The lowest calculated mode is 124i cm⁻¹ at the zone-boundary point q = (1, 0, 0). It has 81% of its kinetic energy on F and 19% on Hg. F moves furthest. So the crystal would distort at 0 K, unless zero-point motion prevents it. Heat can make such a structure stable, which harmonic phonons can't show.", "The sums over the modes don't count as values, since they need every mode to be real. With every imaginary mode, which is 2.8% of all, taken as a real one of the same size, the sums over the zone give a mean frequency of 206 cm⁻¹, a zero-point energy of 38.2 meV per atom, and at 298 K an entropy of 34.7 and a heat capacity of 22.3 J/(K·mol of atoms). The lowest gap in the spectrum runs from 214 to 224 cm⁻¹.", "The forces are those of its calculated ferromagnetic order at 0 K.", "Its d or f orbitals are ordered, and how its modes split depends on which of their states the search found.", "The dispersion's lines are in the reciprocal axes of the conventional cell, and run from Γ up to the wave that doubles the primitive cell. A point with * is interpolated, which is least sure for the lowest branches, and can make a real mode imaginary, or an imaginary one real. At ζ = 0 the longitudinal modes have their shift for that direction. On a superlattice under 10 Å across, a low mode with * can be off by half or more, as one was in our test of HfVGe. A mode with * that lies below the lowest calculated one may be the interpolation's own error.", "The remaining notes are on the crystal's structure and ground state.", "The crystal's relaxation moved far from the starting structure.", "The crystal's relaxation began in space group P-3m1 with 12 atoms in the primitive cell, and didn't keep that symmetry.", "The magnetic order is undecided, since the lowest states are too close to rank with confidence.", "The gap depends on the order: in r²SCAN+U+rVV10 and on the same k-points, another state, with opposed spins and no net moment, has a gap that is 0.07 eV wider."]}, "run_times": {"this_property": ["Our DFT code, r²SCAN+U+rVV10 single point, 103 runs (spin-polarised): from 27 s (12 atoms, 128 k-points) to 3.6 min (24 atoms, 64 k-points) on 16 vCPUs, summing to 3.2 h.", "Our DFT code, PBEsol+U single point, 4 runs (12 atoms, spin-polarised): from 9 s (24 k-points, light settings) to 19 s (48 k-points) on 4 vCPUs (Intel Xeon), summing to 52 s.", "Our DFT code, PBEsol+U search for the lowest filling of the orbitals, 2 runs (12 atoms, 12 k-points, spin-polarised, light settings): 11 s to 2.2 min each on 4 vCPUs (Intel Xeon).", "Our DFT code, PBEsol+U relaxation, 2 runs (12 atoms, spin-polarised): 18 s (48 k-points, 8 steps) and 18 s (168 k-points, 2 steps) on 16 vCPUs (Intel Xeon).", "Our DFT code, PBEsol+U single point with band energies, 3 runs (12 atoms, 168 k-points, spin-polarised): from 15 s (bands at 30 k-points) to 28 s (bands at 29 k-points) on 16 vCPUs, summing to 61 s.", "Our DFT code, PBEsol+U DFPT permittivity and Born charges with their ground state (12 atoms, 120 k-points, further k-points of its own for the field's response, spin-polarised): 3.1 min on 16 vCPUs (Intel Xeon).", "phonopy, phonon spectrum and thermal properties from given force constants (12 atoms): 3 s on 4 vCPUs (AMD EPYC).", "phonopy, phonon spectrum and thermal properties from given force constants (12 atoms): 29 s on 1 vCPU (Intel Xeon).", "phonopy, phonon density of states from given force constants (12 atoms): 10 s on 1 vCPU (Intel Xeon).", "phonopy, phonon dispersion from given force constants (12 atoms): 1 s on 1 vCPU (Intel Xeon).", "Together these used 52 vCPU-hours."]}}